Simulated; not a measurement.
{"formula": "RbSrSbCl6", "space_group": "P312", "property": "refractive index and optical absorption", "method": {"name": "r²SCAN+rVV10 by independent particles, moved to HSE06's gap, without excitons, local fields, phonons or spin–orbit coupling", "program": "dft", "known_error": "In our tests on 54 crystals with direct gaps over 1.2 eV, it missed the refractive index measured below the gap by 3% on average, while Abbe numbers were about a quarter too high, and absorption near the edge was often only half the measured."}, "notes": ["If p, d or f levels of Sb form a band edge, spin–orbit coupling mixes them, which can shrink the spread between polarisations.", "The onsets rest on HSE06's gap, which is too narrow in such halides, and leave out excitons, which lower a real edge and so take back part of that error. In our tests on five, that gap lay from 1.5 eV under the measured edge of absorption to 0.3 above it.", "Coordinates of k are in the reciprocal axes of the conventional cell.", "The remaining notes are on the crystal's structure and ground state.", "The gap of a halide in r²SCAN+rVV10 is typically 25 to 35% too narrow, by our tests.", "With spin–orbit coupling a gap in r²SCAN+rVV10 is usually too narrow, so it needn't be nearer the real one than the gap without."], "caution": "Some of these results are doubtful; see the notes after them.", "values": {"refractive_index_at_long_wavelengths": 1.79, "electronic_permittivity": 3.2, "refractive_index_at_589_nm": 1.85, "refractive_index_at_589_nm_by_polarisation": {"across c": 1.86, "along c": 1.83}, "birefringence_at_long_wavelengths": 0.022, "birefringence_at_589_nm": 0.026, "abbe_number": 19, "onset_of_direct_absorption_at_1_per_μm_eV": 4.39, "onset_above_band_gap_eV": 0.03, "onset_of_direct_absorption_at_10_per_μm_eV": 4.49, "direct_absorption_at_589_nm_per_μm": 0, "efficiency_of_an_ideal_solar_cell_0.5_μm_thick_by_direct_absorption_percent": 0.0}, "structure": {"cell": {"a": 7.294, "c": 6.647}, "sites": [["Rb", "1a", 0, 0, 0], ["Sr", "1d", "1/3", "2/3", 0.5], ["Sb", "1f", "2/3", "1/3", 0.5], ["Cl", "6l", 0.382, 0.0225, 0.7311]], "relaxed_in": "r²SCAN+rVV10", "starting_structure": "a calculated one from the Alexandria database"}, "ground_state": {"method": "r²SCAN+rVV10", "program": "dft", "energy_above_hull_meV_per_atom": 70, "magnetic_order": "none"}, "notes_on_the_results": {"notes": ["Every transition is moved up by 0.58 eV, which makes the least direct gap 4.39 eV, as in HSE06. The band gap in HSE06 is 4.37 eV, and without phonons nothing is absorbed between the two.", "The transition across r²SCAN+rVV10's least direct gap, at a point near k = (0.33, 0.33, 0.24), is allowed: its Kane energy 2|p|²/m is 1.50 eV, as a mean over polarisations (2.3 across c and 0.00 along c).", "Some polarisation reaches 1 per μm at 4.39 eV, and at 4.48 eV all of them do, a spread of 0.09 eV. By axis, it is first reached at 4.39 eV across c and 4.48 eV along c.", "Up to 11 eV, the mean ε₂, smoothed by 0.1 eV, has peaks of 7.8 at 4.8 eV, 8.5 at 6.9 eV and 3.1 at 8.6 eV.", "Spin–orbit coupling, which is left out, narrows the least direct gap by 0.31 eV, and may move the onsets by as much."]}, "run_times": {"this_property": ["HSE06 single point with band energies (9 atoms, 3×3×3 k-mesh, bands at 6 k-points): 26 s on 16 vCPUs (Intel Xeon).", "r²SCAN+rVV10 single point with independent-particle optics (9 atoms, 80 k-points, 96 bands, k·p interpolation between the k-points): 40 s on 4 vCPUs (Intel Xeon).", "r²SCAN+rVV10 single point with independent-particle optics (9 atoms, 80 k-points, 1 k-point for the optics, 31 empty bands): 30 s on 4 vCPUs (Intel Xeon).", "Together these used 12 vCPU-minutes."]}}